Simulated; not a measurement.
{"formula": "NbMnRh2", "space_group": "P4/mmm", "property": "magnetic ground state among collinear orders", "method": {"name": "r²SCAN", "program": "dft", "known_error": "On metals of V to Ni other than oxides and halides in our tests, it told rightly whether a magnet has a net moment or is an antiferromagnet in 82 of 96, made strong magnets' net moments 14% too large on average, and gave moments to 13 of 22 that have no magnetic order. Its competing phases and elements may have used any of our builds. Put on one zero, their energies agreed within 0.13 meV per atom in nine of ten, but about one magnetic run in fifty ended in another state."}, "notes": ["The moments are spins alone, and a site's is that within a sphere whose radius is about 0.4 of its atom's shortest bond.", "Moments that are too large can reverse the polarisation's sign, as they do in iron.", "In our tests r²SCAN made most magnetic metals' net moments too large, a few by over half. A weak moment can be several times too large, and even a large one may not be real."], "caution": "Some of these results are doubtful; see the notes after them.", "structure": {"cell": {"a": 4.068, "c": 3.576}, "sites": [["Nb", "1a", 0, 0, 0], ["Mn", "1c", 0.5, 0.5, 0], ["Rh", "2e", 0, 0.5, 0.5]], "relaxed_in": "r²SCAN", "starting_structure": "a calculated one from the Alexandria database"}, "values": {"magnetic_order": "ferromagnetic", "kind_of_order_is_decided_in_this_method": true, "net_moment_μB_per_formula_unit": 3.84, "magnetisation_T": 0.76, "site_moments_μB": {"Nb": -0.34, "Mn": 3.79, "Rh": 0.24}, "spin_polarisation_at_fermi_level_percent": -81, "list_of_orders": [{"order": "parallel spins", "energy_meV_per_magnetic_atom": 0}, {"order": "spins opposed in none of the Mn–Mn pairs at 3.57 Å and 1/4 at 4.07 Å", "energy_meV_per_magnetic_atom": 23}, {"order": "spins opposed in none of the Mn–Mn pairs at 3.57 Å and all at 4.07 Å", "energy_meV_per_magnetic_atom": 74}, {"order": "spins opposed in half of the Mn–Mn pairs at 3.57 Å and none at 4.07 Å", "energy_meV_per_magnetic_atom": 78}, {"order": "spins opposed in all of the Mn–Mn pairs at 3.57 Å and all at 4.07 Å", "energy_meV_per_magnetic_atom": 127}]}, "ground_state": {"method": "r²SCAN", "program": "dft", "energy_above_hull_meV_per_atom": 0}, "notes_on_the_results": {"notes": ["By their coarse meshes of k-points, the list's energies can be several meV off.", "The polarisation is averaged over about 0.1 eV, and is negative since it favours the minority spin.", "The opposed moments on Nb are too small to count in the order's name, and over 0.5 μB they would make it ferrimagnetic.", "This is the lowest state found from 11 collinear starts. The list's distances and energies, per Mn, are from rougher runs with fewer k-points, on the structure relaxed from parallel spins. With the two compared states relaxed and with the full k-points, the best other state lies 8.9 meV per Mn higher. The best other state turns over less often than the simplest orders do, as with two layers up and two down, or unevenly, as with one spin in four. Against parallel spins, the lowest of the simplest lies at +70 meV per Mn with the full k-points. The list leaves out further states, from +83 up."]}}